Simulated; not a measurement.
{"formula": "Zn2MnTa2O8", "space_group": "C2/c", "property": "relaxed structure and formation energy", "method": {"name": "r²SCAN+U (U = 1.7 eV on Mn)", "program": "dft", "known_error": "On oxides and halides with a U in our tests, it missed measured formation enthalpies by 0.03 eV per atom and volumes by 1% on average. Its competing phases and elements may have used any of our builds. Put on one zero, their energies agreed within 0.13 meV per atom in nine of ten, but about one magnetic run in fifty ended in another state."}, "notes": ["A learned potential took the relaxation's first steps, and DFT finished it. No distortion of lower symmetry was looked for, except any that an order of spins or orbitals brings, so the crystal may be unstable against one.", "The values with spin–orbit coupling rest on a further run, with no atom moved and the spins started along c. All the others leave it out.", "The hull is built from a list of measured and predicted phases of these elements, in the same method. Most of those were relaxed by a learned potential and then loosely by DFT, which in a few left the potential's cell as it was.", "The energies of the metals with a U, and of O₂, F₂ and Cl₂, each have a shift that is fitted to measured formation enthalpies.", "A label such as O1 counts that element's sites, in the structure's order.", "The formation energy is relative to hcp Zn, Mn's fitted energy, bcc Ta and O₂'s fitted energy.", "Our list of phases has no other structure of this formula, so none was compared.", "In our tests on oxides of divalent Mn or Ni, the gap in r²SCAN with a U was mostly too narrow, by up to 1.8 eV.", "r²SCAN+U can choose the wrong magnetic order, or give one to a crystal that really has none."], "structure": {"cell": {"a": 19.35, "b": 5.911, "c": 5.243, "beta": 90.22}, "sites": [["Zn", "8f", 0.22, 0.1522, 0.2341], ["Mn", "4e", 0, 0.156, 0.25], ["Ta", "8f", 0.1173, 0.3404, 0.7339], ["O", "8f", 0.0609, 0.1254, 0.5935], ["O", "8f", 0.0718, 0.3908, 0.0656], ["O", "8f", 0.1805, 0.396, 0.4354], ["O", "8f", 0.1941, 0.1466, 0.8649]], "relaxed_in": "r²SCAN+U (U = 1.7 eV on Mn)", "before_relaxation": {"source": "a measured one from the Crystallography Open Database", "space_group": "C2/c", "cell": {"a": 19.286, "b": 5.922, "c": 5.228, "beta": 90.31}, "sites": [["Zn", "8f", 0.2203, 0.1521, 0.2371], ["Mn", "4e", 0, 0.156, 0.25], ["Ta", "8f", 0.1168, 0.3403, 0.7374], ["O", "8f", 0.06, 0.125, 0.594], ["O", "8f", 0.071, 0.389, 0.067], ["O", "8f", 0.181, 0.398, 0.44], ["O", "8f", 0.193, 0.144, 0.869]]}}, "values": {"formation_energy_eV_per_atom": -2.596, "energy_above_hull_meV_per_atom": 8, "band_gap_eV": 3.24, "gap_is_direct": false, "least_direct_gap_eV": 3.26, "density_g_per_cm3": 7.48, "volume_Å3_per_atom": 11.53, "magnetic_order": "antiferromagnetic", "kind_of_order_is_decided_in_this_method": true, "net_moment_μB_per_formula_unit": 0.0, "formation_energy_with_spin_orbit_eV_per_atom": -2.594, "band_gap_with_spin_orbit_eV": 3.21, "dimensions_of_bonding": 3, "is_polar": false, "nearest_neighbours_Å": {"Ta–O": 1.83, "Zn–O": 1.95, "Mn–O": 2.16}, "neighbours": {"Zn": "6 O (4 at 1.95 to 2.11 and 2 at 2.60 to 2.61 Å) [ZnO₆ octahedron, uneven bonds, angles 68 to 116°]", "Mn": "6 O (2 at 2.16, 2 at 2.19 and 2 at 2.20 Å) [MnO₆ octahedron, angles 82 to 101°]", "Ta": "6 O at 1.83 to 2.24 Å [TaO₆ octahedron, uneven bonds, angles 74 to 101°]", "O1": "1 Ta at 1.83 Å and 2 Mn at 2.16 and 2.20 Å", "O2": "2 Ta at 1.97 and 2.02 Å and 1 Mn at 2.19 Å", "O3": "3 Zn (1 at 1.95, 1 at 2.60 and 1 at 2.61 Å) and 2 Ta at 2.02 and 2.24 Å", "O4": "3 Zn (1 at 1.96, 1 at 2.00 and 1 at 2.11 Å) and 1 Ta at 2.00 Å"}, "shortest_distances_of_other_pairs_Å": {"Zn–Zn": 2.95, "Zn–Ta": 3.15, "Mn–Mn": 3.21, "Ta–Ta": 3.23, "Mn–Ta": 3.57}, "lowest_mixture_of_other_formulas": [{"formula": "MnTa2O6", "space_group": "Pbcn", "share_of_atoms": 0.692, "formation_energy_eV_per_atom": -3.002, "structure_is_from": "the Materials Project"}, {"formula": "ZnO", "space_group": "P6_3mc", "share_of_atoms": 0.308, "formation_energy_eV_per_atom": -1.71, "structure_is_from": "the Materials Project"}], "energy_above_that_mixture_meV_per_atom": 8}, "measured": ["Measured at an unlisted temperature: a = 19.286 Å, b = 5.922 Å, c = 5.228 Å and β = 90.31° (Rohweder and Müller-Buschbaum, Zeitschrift für anorganische und allgemeine Chemie, 1989; COD 2002123). The relaxed volume is 0.4% larger. In the measured cell, the relaxed fractional coordinates put every atom within 0.04 Å of its measured place.", "Measured: volume 11.48 Å³/atom (diffraction)."], "notes_on_the_results": {"notes": ["Through its 6 O, Zn shares a face with 1 Ta, edges with 6 Zn, and corners with 6 Ta. Through its 6 O, Mn shares edges with 2 Mn, and corners with 8 Ta. Through its 6 O, Ta shares a face with 1 Zn, edges with 2 Ta, and corners with 6 Zn and 4 Mn.", "The relaxed crystal is itself among the listed phases, one from the Materials Project, and the Materials Project or the COD lists a sample in its space group.", "Occupations of the d shells' natural orbitals, out of 1 for each spin, with U = 1.7 eV on Mn: Mn, majority 1.00 × 3, 0.98 × 2 and minority 0.09, 0.08, 0.03, 0.02 × 2.", "The band gap is indirect, from the zone-boundary point k = (1, 0, −0.5) to a point near k = (0.02, 0.27, −0.49). The least direct gap lies at a point near k = (0.02, 0.21, −0.49). Here k is in the reciprocal axes of the conventional cell."]}, "run_times": {"relaxation_and_ground_state": ["The learned potential PET-OMat, first guess at the structure, which DFT may not use (26 atoms): 9 s on 4 vCPUs (Intel Xeon).", "r²SCAN+U single point (26 atoms, 36 k-points, spin-polarised): 40 s on 4 vCPUs (Intel Xeon Platinum 8488C).", "r²SCAN+U single point, 13 runs (spin-polarised): from 10 s (26 atoms, 60 k-points, light settings) to 34 s (26 atoms, 128 k-points) on 16 vCPUs (AMD EPYC), summing to 3.7 min.", "r²SCAN+U relaxation (26 atoms, 36 k-points, spin-polarised, 6 steps): 46 s on 4 vCPUs (Intel Xeon 6975P-C).", "r²SCAN+U single point with band energies, 2 runs (26 atoms, 128 k-points, spin-polarised): 34 s (bands at 39 k-points) and 43 s (bands at 75 k-points) on 16 vCPUs (AMD EPYC).", "r²SCAN+U single point with band energies, 2 runs (26 atoms, spin-polarised): 57 s (25 k-points, bands at 11 k-points) and 7.1 min (128 k-points, bands at 30 k-points) on 4 vCPUs.", "r²SCAN+U+SOC single point with band energies (26 atoms, 25 k-points, bands at 11 k-points): 14 s on one H100 GPU.", "Together these used 2.0 vCPU-hours and 14 s of an H100."]}}